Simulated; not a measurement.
{"material": "amorphous Y₀.₆P₀.₄O₁.₉ on GaN", "family": "amorphous insulators on GaN and silicon carbide", "design": {"channel": "GaN", "host": "Y", "guest": "P", "share": 0.4, "nitrogen": 0}, "what": "one cell of amorphous Y₀.₆P₀.₄O₁.₉", "formula": "Y22O68P14", "method": "Quenched from the melt with the learned potential PET-MAD, which also gave the vibrations, and relaxed with its cell in r²SCAN (our DFT code). The gap with vibrations is from one snapshot, so its difference from the gap at rest is noisy. A gap is at Γ. It passes over one filled level for every 20 anions, and up to as many empty ones that are spread over fewer than ten atoms. The optical permittivity is from r²SCAN in VASP.", "check_against_measurements": {"summary": "Barriers for holes were compared with 18 photoemission values from three groups, mostly of simple oxides on GaN. A change of insulator within one group's values was 0.63 eV off, against 1.03 eV for predicting no change, but among the metal oxides alone it was hardly better than predicting no change. Barriers for electrons failed the same check (1.6 eV off, no better than no change), and oxynitrides, the interface's own dipole and the other properties are unchecked.", "properties": {"barrier for holes": {"bar": "missed, with an error in a change of 0.63 eV, where 0.5 was allowed and predicting no change gives 1.03", "least_change_taken_as_resolved": "0.65 eV"}}, "failed": {"barrier for electrons": "an error in a change of 1.63 eV, against a bar of 0.50 and 1.60 for predicting no change"}}, "known_limit": "Against 12 measured cases on GaN and SiC, ten of this method's conduction edges were within about 0.8 eV, as often high as low. MgO's was about 3 eV too low, and that of an oxide of Al and Ti 1.5 eV too high. So a change in the barrier for electrons between insulators was no better than predicting none.", "caveats": ["By our own rule, a cell is partly crystallised if its cations' strongest Bragg peak is over half a perfect crystal's. Glassy ones have 0.15 to 0.4 of it, and some lie between.", "The hybrid's gaps of these glasses can miss those of real films by about 2 eV either way. Silica's is 9.9 eV against a measured 8.9 (Afanas'ev and Stesmans, 2000), and MgO's barriers on GaN are 2.3 eV for holes and 0.1 for electrons, against a measured 1.2 and 2.8 (Supardan and colleagues, 2019)."], "quench_ps": 13.8, "partly_crystallised": false, "density_g_cm3": 3.918, "optical_permittivity_zz": 2.965, "gap_ev": {"r2scan": 4.986, "hse06": 6.045, "dielectric_dependent_pbe0": 7.605, "dielectric_dependent_pbe0_with_vibrations": 7.344}, "cations": {"P": {"anions_around": 4.0, "median_bond_angstrom": 1.541}, "Y": {"anions_around": 6.773, "median_bond_angstrom": 2.323}}, "largest_force_left_ev_angstrom": 0.053, "structure_from_learned_potential": {"lattice_angstrom": [[11.437, 0.0, 0.0], [0.0, 11.437, 0.0], [0.0, 0.0, 11.437]], "sites_fractional": [["P", 0.2462, 0.2173, 0.1944], ["O", 0.1214, 0.7174, 0.5474], ["O", 0.8522, 0.0468, 0.7035], ["P", 0.8631, 0.3294, 0.4664], ["O", 0.1882, 0.6267, 0.0723], ["O", 0.9668, 0.0195, 0.5156], ["O", 0.6582, 0.001, 0.288], ["Y", 0.6138, 0.8837, 0.1316], ["O", 0.2885, 0.1701, 0.0737], ["O", 0.5881, 0.1789, 0.4118], ["O", 0.5503, 0.9034, 0.9278], ["O", 0.9658, 0.3816, 0.5364], ["O", 0.258, 0.6273, 0.8103], ["O", 0.661, 0.0568, 0.8191], ["Y", 0.6274, 0.3704, 0.3076], ["P", 0.998, 0.2802, 0.7742], ["Y", 0.0754, 0.7318, 0.2029], ["O", 0.5505, 0.1748, 0.0494], ["P", 0.4716, 0.2374, 0.7283], ["Y", 0.4168, 0.3364, 0.0318], ["O", 0.7234, 0.2178, 0.1897], ["P", 0.6473, 0.9236, 0.8355], ["Y", 0.8555, 0.0726, 0.9012], ["O", 0.436, 0.9532, 0.1305], ["O", 0.9722, 0.6212, 0.8472], ["O", 0.9895, 0.4118, 0.0442], ["O", 0.791, 0.5124, 0.0006], ["Y", 0.3775, 0.7705, 0.8154], ["O", 0.934, 0.621, 0.5185], ["O", 0.0998, 0.6032, 0.3591], ["O", 0.3961, 0.7016, 0.0154], ["O", 0.9379, 0.6135, 0.118], ["Y", 0.8487, 0.7143, 0.9642], ["P", 0.9912, 0.968, 0.1483], ["O", 0.2934, 0.3432, 0.1988], ["Y", 0.9306, 0.5217, 0.687], ["O", 0.725, 0.042, 0.0566], ["O", 0.2941, 0.8147, 0.6334], ["Y", 0.0875, 0.2147, 0.4892], ["P", 0.6314, 0.6975, 0.328], ["O", 0.9274, 0.2655, 0.3628], ["P", 0.0305, 0.676, 0.4493], ["Y", 0.3069, 0.4769, 0.3625], ["Y", 0.9309, 0.2459, 0.1706], ["Y", 0.3826, 0.2152, 0.4716], ["O", 0.8071, 0.2301, 0.5361], ["Y", 0.8307, 0.9136, 0.3969], ["O", 0.4248, 0.209, 0.8501], ["O", 0.7702, 0.8796, 0.8759], ["Y", 0.1317, 0.5223, 0.9157], ["Y", 0.3242, 0.9412, 0.2778], ["P", 0.312, 0.6661, 0.1139], ["Y", 0.3899, 0.4933, 0.7801], ["O", 0.4937, 0.6475, 0.7297], ["O", 0.3192, 0.6307, 0.5017], ["O", 0.6135, 0.6927, 0.4601], ["O", 0.9792, 0.0649, 0.0566], ["O", 0.6, 0.2847, 0.7364], ["O", 0.5549, 0.4021, 0.1407], ["O", 0.3083, 0.9534, 0.8373], ["O", 0.6799, 0.7255, 0.0456], ["O", 0.8407, 0.4229, 0.1965], ["O", 0.0516, 0.2023, 0.679], ["O", 0.2363, 0.1038, 0.5388], ["O", 0.0681, 0.3965, 0.7774], ["O", 0.668, 0.9941, 0.4968], ["O", 0.534, 0.4653, 0.9141], ["Y", 0.65, 0.6919, 0.6445], ["O", 0.944, 0.8497, 0.0955], ["O", 0.2565, 0.8303, 0.4209], ["O", 0.303, 0.1402, 0.2903], ["O", 0.3951, 0.3283, 0.6655], ["O", 0.2755, 0.7654, 0.1962], ["O", 0.6093, 0.864, 0.7231], ["O", 0.7553, 0.2369, 0.9758], ["O", 0.7489, 0.5545, 0.7328], ["O", 0.6413, 0.574, 0.2757], ["O", 0.9194, 0.0101, 0.2533], ["O", 0.9878, 0.7823, 0.3769], ["O", 0.4602, 0.3835, 0.3998], ["O", 0.4648, 0.0034, 0.4025], ["O", 0.772, 0.4176, 0.4315], ["P", 0.9275, 0.9595, 0.6308], ["Y", 0.4058, 0.0458, 0.9707], ["O", 0.9949, 0.2077, 0.8855], ["O", 0.4804, 0.1315, 0.6451], ["O", 0.3726, 0.5672, 0.1809], ["O", 0.8503, 0.856, 0.5922], ["P", 0.8898, 0.4886, 0.0929], ["O", 0.8697, 0.3281, 0.7553], ["Y", 0.687, 0.131, 0.6326], ["P", 0.6819, 0.1701, 0.072], ["Y", 0.2083, 0.992, 0.6807], ["P", 0.5914, 0.0445, 0.3948], ["O", 0.7408, 0.7728, 0.3003], ["O", 0.5299, 0.7571, 0.2606], ["O", 0.1163, 0.935, 0.1869], ["O", 0.1144, 0.2137, 0.2122], ["P", 0.2589, 0.7461, 0.5224], ["O", 0.0307, 0.9272, 0.7097], ["O", 0.2907, 0.4209, 0.9246], ["Y", 0.7056, 0.4061, 0.8534], ["Y", 0.5643, 0.5809, 0.087], ["O", 0.2271, 0.3313, 0.4472]]}, "structure_after_r2scan": {"lattice_angstrom": [[11.06, -0.193, 0.21], [-0.193, 11.594, -0.143], [0.21, -0.143, 11.502]], "sites_fractional": [["P", 0.2417, 0.2133, 0.1997], ["O", 0.118, 0.6995, 0.5498], ["O", 0.8678, 0.0484, 0.7072], ["P", 0.8553, 0.3388, 0.4721], ["O", 0.1829, 0.6377, 0.0778], ["O", 0.9554, 0.026, 0.5035], ["O", 0.6506, 0.9941, 0.2912], ["Y", 0.6079, 0.8806, 0.1277], ["O", 0.2766, 0.1642, 0.0768], ["O", 0.5844, 0.1814, 0.4031], ["O", 0.5487, 0.8962, 0.93], ["O", 0.9662, 0.3924, 0.532], ["O", 0.269, 0.6224, 0.8185], ["O", 0.6632, 0.0466, 0.8207], ["Y", 0.6316, 0.3729, 0.3022], ["P", 0.0076, 0.2878, 0.772], ["Y", 0.0639, 0.7354, 0.2097], ["O", 0.5452, 0.1728, 0.0435], ["P", 0.4639, 0.2278, 0.733], ["Y", 0.411, 0.3311, 0.0291], ["O", 0.7174, 0.2167, 0.1858], ["P", 0.6525, 0.9153, 0.8379], ["Y", 0.8669, 0.0736, 0.9025], ["O", 0.4276, 0.9547, 0.1338], ["O", 0.9794, 0.6196, 0.8524], ["O", 0.9857, 0.4133, 0.0498], ["O", 0.7837, 0.508, 0.008], ["Y", 0.3954, 0.7653, 0.8118], ["O", 0.9117, 0.6278, 0.5286], ["O", 0.0758, 0.6006, 0.3571], ["O", 0.3999, 0.7118, 0.0264], ["O", 0.9324, 0.6139, 0.1209], ["Y", 0.8523, 0.7148, 0.9646], ["P", 0.9907, 0.9681, 0.1487], ["O", 0.2844, 0.3408, 0.1971], ["Y", 0.9455, 0.5239, 0.6896], ["O", 0.721, 0.0417, 0.0541], ["O", 0.3065, 0.7893, 0.6339], ["Y", 0.0778, 0.2102, 0.4814], ["P", 0.6482, 0.7054, 0.3147], ["O", 0.9111, 0.2736, 0.362], ["P", 0.0161, 0.6744, 0.4543], ["Y", 0.3055, 0.4726, 0.355], ["Y", 0.9278, 0.2514, 0.1732], ["Y", 0.3815, 0.2252, 0.4726], ["O", 0.8031, 0.2405, 0.547], ["Y", 0.8151, 0.9047, 0.401], ["O", 0.4097, 0.2017, 0.8534], ["O", 0.7788, 0.8796, 0.877], ["Y", 0.1339, 0.5244, 0.9247], ["Y", 0.3125, 0.9488, 0.2854], ["P", 0.31, 0.673, 0.123], ["Y", 0.3942, 0.4873, 0.7822], ["O", 0.5058, 0.6346, 0.7157], ["O", 0.3207, 0.6386, 0.4677], ["O", 0.6571, 0.7276, 0.4474], ["O", 0.9842, 0.0665, 0.0618], ["O", 0.5981, 0.2735, 0.7438], ["O", 0.5479, 0.4013, 0.1421], ["O", 0.3211, 0.9436, 0.8243], ["O", 0.6737, 0.7232, 0.0344], ["O", 0.8309, 0.4254, 0.2026], ["O", 0.0524, 0.2156, 0.6694], ["O", 0.231, 0.105, 0.5244], ["O", 0.0835, 0.4031, 0.7756], ["O", 0.6612, 0.0059, 0.4984], ["O", 0.5333, 0.4636, 0.9162], ["Y", 0.6729, 0.6836, 0.6353], ["O", 0.9504, 0.8511, 0.087], ["O", 0.2456, 0.8473, 0.4448], ["O", 0.3099, 0.1468, 0.2894], ["O", 0.3943, 0.3189, 0.6703], ["O", 0.2724, 0.7642, 0.2157], ["O", 0.6143, 0.8482, 0.729], ["O", 0.761, 0.233, 0.974], ["O", 0.7576, 0.5529, 0.7376], ["O", 0.6493, 0.5783, 0.2762], ["O", 0.9093, 0.999, 0.2534], ["O", 0.9844, 0.7851, 0.3914], ["O", 0.4615, 0.3898, 0.3983], ["O", 0.4531, 0.0064, 0.4126], ["O", 0.7592, 0.422, 0.4459], ["P", 0.9365, 0.9649, 0.6212], ["Y", 0.397, 0.0376, 0.9711], ["O", 0.0057, 0.2147, 0.8806], ["O", 0.4703, 0.1215, 0.6498], ["O", 0.3652, 0.5696, 0.1795], ["O", 0.8499, 0.8609, 0.5954], ["P", 0.8825, 0.4894, 0.0979], ["O", 0.8767, 0.3353, 0.7618], ["Y", 0.6934, 0.1255, 0.6432], ["P", 0.679, 0.1676, 0.0676], ["Y", 0.2486, 0.9781, 0.6503], ["P", 0.5848, 0.0486, 0.3963], ["O", 0.7568, 0.7777, 0.2612], ["O", 0.5345, 0.754, 0.2623], ["O", 0.1178, 0.9394, 0.1904], ["O", 0.1066, 0.2041, 0.2328], ["P", 0.258, 0.7415, 0.5186], ["O", 0.0543, 0.9351, 0.6765], ["O", 0.2883, 0.4192, 0.9305], ["Y", 0.7093, 0.4061, 0.853], ["Y", 0.5618, 0.577, 0.0872], ["O", 0.2229, 0.3326, 0.4474]]}, "run_times": ["r²SCAN and HSE06 on the channel's crystal in our DFT code (4 atoms): 11 s on 16 vCPUs (Intel Xeon).", "melt, quench and vibrations of the glass with PET-MAD, 6 runs (104 atoms): 1,890 to 2,633 s each on 4 vCPUs (AMD EPYC).", "r²SCAN relaxation of the glass in our DFT code, 6 runs (104 atoms): 141 to 347 s each on 16 vCPUs (AMD EPYC, Intel Xeon).", "levels of the glass in our DFT code, once with HSE06 and twice with dielectric-dependent PBE0, 6 runs (104 atoms): 183 to 404 s each on 16 vCPUs (AMD EPYC, Intel Xeon).", "melt and quench of the insulator on the channel with PET-MAD, 10 runs (287 atoms): 1,027 to 2,068 s each on 16 vCPUs (AMD EPYC).", "r²SCAN relaxation of the stack in our DFT code, 10 runs (377 atoms): 398 to 692 s each on 16 vCPUs (AMD EPYC, Intel Xeon)."]}